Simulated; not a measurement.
{"formula": "Sm3MnAlS7", "space_group": "P6_3", "property": "lattice thermal conductivity", "of": {"temperature_K": 600}, "method": {"name": "the phonons' Boltzmann equation with three-phonon, four-phonon and isotope scattering but none by spins, and wave-like tunnelling between branches, on forces from r²SCAN", "program": "Our DFT code, phono3py 4.13 and FourPhonon 1.3, with our own scripts for the force constants", "known_error": "In our test of r²SCAN near 300 K on 7 crystals with such strongly damped phonons, it was typically a factor of 1.4 from the measured value, and mostly too low. None of those was a metal or a magnet, or held hydrogen."}, "notes": ["The crystal is taken as perfectly ordered, and any mixing of its elements on one kind of site, as in a solid solution, would usually lower the conductivity, and greatly if their masses differ widely.", "The conductivity is a mean over directions, for the perfect lattice as it is at 0 K, whether or not that survives to this temperature.", "The force constants were fitted to the forces in 58 randomly displaced supercells, with Born charges found by perturbation theory in our DFT code with PBEsol+U, on the crystal as relaxed in that, with a U of 3.9 eV on Mn.", "The forces are those of the antiferromagnetic state that was calculated, at 0 K. Heat that the spins carry is left out, and so is their scattering of phonons. That scattering would lower the lattice's part, above all where the spins are disordered. In our test at 300 K, MnF₂, MnO and MnTe, and NiO and Fe₂O₃ with a U, came out at 0.7 to 1.4 times their measured conductivities, but Cr₂O₃ at 3.4 times.", "The strongest bonds set the cubic forces' share, which says little of a loosely held atom.", "The carriers' medians are weighted by the heat that each mode carries, and that of the free path needn't be the product of the other two. These medians follow whichever modes still carry the heat, so more scattering can raise them.", "Branches are counted from the lowest at each wavevector.", "The phonons' mesh has 225 wavevectors, and a listed mode's share of the heat is that of all its equivalent wavevectors together. The modes nearest Γ also stand for the longer waves that the mesh misses, so their shares, and those of the lowest frequencies, depend on the mesh.", "Tunnelling between branches is in the conductivity, and is left out of the shares of the heat and of the medians.", "The 4f levels of Sm, which scatter phonons and hold heat in a real crystal, are left out.", "An element's sites are numbered in the order in which the structure lists them.", "The heat capacity and the diffusivity too are the vibrations' alone.", "Wavevectors q are in the reciprocal axes of the conventional cell.", "Our tests of these vibrations against measurement had no crystal with a partly filled 4f shell in the core.", "The remaining notes are on the crystal's structure and ground state.", "Sm is calculated as trivalent, with its 4f electrons held in the core, so their moment and levels are left out. Its PAW file is pslibrary's, regenerated with an added f projector that was set by agreement with VASP.", "Sm's empty 4f level may really lie below the conduction band, and narrow the gap.", "r²SCAN can choose the wrong magnetic order, or give one to a crystal that really has none."], "caution": "Some of these results are doubtful; see the notes after them.", "structure": {"cell": {"a": 9.856, "c": 6.156}, "sites": [["Sm", "6c", 0.15, 0.3784, 0], ["Mn", "2a", 0, 0, 0.3104], ["Al", "2b", "1/3", "2/3", 0.4221], ["S", "2b", "1/3", "2/3", 0.784], ["S", "6c", 0.0954, 0.5745, 0.2715], ["S", "6c", 0.0991, 0.2397, 0.5751]], "relaxed_in": "r²SCAN", "starting_structure": "a calculated one from the Materials Project"}, "values": {"conductivity_W_per_m_K": 1.0, "conductivity_by_axis_W_per_m_K": {"a": 0.93, "b": 0.93, "c": 1.3}, "isotopically_pure_conductivity_W_per_m_K": 1.1, "conductivity_in_100_nm_grains_W_per_m_K": 0.87, "conductivity_by_axis_within_one_100_nm_grain_W_per_m_K": {"a": 0.78, "b": 0.78, "c": 1.1}, "frequency_below_which_heat_is_carried_in_100_nm_grains_cm-1": {"50%": 39, "90%": 97}, "percent_of_heat_by_the_lowest_three_branches_in_100_nm_grains": 78, "lattice_thermal_diffusivity_mm2_per_s": 0.56, "isochoric_heat_capacity_MJ_per_m3_K": 1.87, "heat_carriers": {"median_free_path_nm": 23, "median_speed_km_per_s": 2.5, "median_lifetime_ps": 7.1, "percent_of_heat_capacity_that_carries_half_the_heat": 0.38}, "frequency_below_which_heat_is_carried_cm-1": {"50%": 36, "90%": 75}, "percent_of_heat_by_frequency_cm-1": {"0 to 40": 62, "40 to 60": 22, "60 to 80": 8, "80 to 100": 1, "100 to 120": 1, "120 to 140": 1, "140 to 160": 1, "over 160": 4}, "percent_of_heat_by_branch": {"1": 31, "2": 26, "3": 26, "4": 3, "5": 2, "6": 1, "7 to 72": 12}, "modes_that_carry_the_most_heat": [{"branch": 3, "at": "q = (1/5, 0, 1/9)", "equivalent_wavevectors": 12, "frequency_cm-1": 46, "speed_km_per_s": 3.9, "lifetime_ps": 6.5, "percent_of_heat": 8.7}, {"branch": 3, "at": "q = (1/5, 0, 0)", "equivalent_wavevectors": 6, "frequency_cm-1": 36, "speed_km_per_s": 4.0, "lifetime_ps": 9.8, "percent_of_heat": 8.3}, {"branch": 3, "at": "q = (0, 0, 1/9)", "equivalent_wavevectors": 2, "frequency_cm-1": 26, "speed_km_per_s": 4.3, "lifetime_ps": 25, "percent_of_heat": 6.5}, {"branch": 1, "at": "q = (1/5, 0, 1/9)", "equivalent_wavevectors": 12, "frequency_cm-1": 23, "speed_km_per_s": 2.2, "lifetime_ps": 15, "percent_of_heat": 6.5}, {"branch": 1, "at": "q = (1/5, 0, 0)", "equivalent_wavevectors": 6, "frequency_cm-1": 22, "speed_km_per_s": 2.6, "lifetime_ps": 18, "percent_of_heat": 6.5}, {"branch": 2, "at": "q = (1/5, 0, 1/9)", "equivalent_wavevectors": 12, "frequency_cm-1": 27, "speed_km_per_s": 2.6, "lifetime_ps": 11, "percent_of_heat": 6.1}, {"branch": 2, "at": "q = (1/5, 0, 0)", "equivalent_wavevectors": 6, "frequency_cm-1": 22, "speed_km_per_s": 2.8, "lifetime_ps": 14, "percent_of_heat": 5.8}, {"branch": 1, "at": "q = (1/5, 0, 2/9)", "equivalent_wavevectors": 12, "frequency_cm-1": 34, "speed_km_per_s": 2.5, "lifetime_ps": 8.8, "percent_of_heat": 3.6}], "heat_capacity_weighted_anharmonic_linewidth_percent_of_frequency": 5.3, "cubic_forces_at_classical_thermal_displacements_percent_of_harmonic": 25, "four_phonon_percent_of_heat_carrying_phonons_scattering": 8, "tunnelling_percent_of_conductivity": 27}, "ground_state": {"method": "r²SCAN", "program": "our DFT code", "energy_above_hull_meV_per_atom": 0, "magnetic_order_without_4f_moments": "antiferromagnetic"}, "notes_on_the_results": {"notes": ["The conductivity would be 6% higher without four-phonon scattering, and unchanged in the relaxation-time approximation.", "Our own correction for the longest sound waves, which phono3py's mesh samples poorly, gives 15% of the conductivity.", "The grains' walls are taken to scatter every phonon. The conductivity in grains includes 0.28 W/(m K) of tunnelling, which was calculated again with the walls' scattering added to the modes' widths. The values by axis within one grain include tunnelling.", "Tunnelling isn't calculated again for the mean values without four-phonon scattering and with one isotope of each element, but is held at 0.28 W/(m K).", "By the fitted force constants, the lowest optical mode at Γ is 51 cm⁻¹, moving the atoms mostly perpendicular to c, with 87% of its kinetic energy on Sm and 13% on S; and the lowest mode of the waves that double the cell, at M, is 44 cm⁻¹, moving the atoms mostly perpendicular to c, with 78% of its kinetic energy on Sm and 19% on S (11% on S2). A mode can be low because its atoms are heavy, so these shares needn't show which atom is held most loosely.", "At 600 K its phonons are strongly damped. Heat then also shifts their frequencies, which is left out, and can change the value by a third or more.", "A separate calculation of its harmonic spectrum, by frozen waves, found no imaginary mode at its own wavevectors.", "The remaining notes are on the crystal's structure and ground state.", "Without a U, the gap in r²SCAN of a compound with moments on an open d shell can be several times too narrow."]}, "run_times": {"this_property": ["Drawing of randomly displaced supercells: 2 s on 4 vCPUs (AMD EPYC).", "Our DFT code, r²SCAN single point, 62 runs (spin-polarised): from 19 s (72 atoms, 4 k-points) to 2.6 min (120 atoms, 12 k-points) on 16 vCPUs (AMD EPYC), summing to 40 min.", "Our DFT code, PBEsol+U single point (24 atoms, 36 k-points, spin-polarised): 53 s on 4 vCPUs (AMD EPYC).", "Our DFT code, PBEsol+U single point (24 atoms, 96 k-points, spin-polarised): 32 s on 16 vCPUs (AMD EPYC).", "Our DFT code, PBEsol+U relaxation (24 atoms, 36 k-points, spin-polarised, 8 steps): 2.0 min on 16 vCPUs (AMD EPYC).", "Our DFT code, PBEsol+U single point with band energies, 3 runs (24 atoms, 96 k-points, spin-polarised): from 68 s (bands at 61 k-points) to 75 s (bands at 51 k-points) on 16 vCPUs (AMD EPYC), summing to 3.5 min.", "Our DFT code, PBEsol+U DFPT permittivity and Born charges with their ground state (24 atoms, 45 k-points, 288-point k-mesh for the field's response in a reduced basis, spin-polarised): 5.2 min on 32 vCPUs (Intel Xeon).", "phono3py and FourPhonon, phonon Boltzmann transport with three-phonon scattering and randomly sampled four-phonon processes, after a fit of force constants to given forces (24 atoms, 225 three-phonon q-points): 3.2 min on 16 vCPUs (AMD EPYC).", "Together these used 16 vCPU-hours."]}}